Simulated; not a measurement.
{"formula": "HfTaSi", "space_group": "I4/mmm", "property": "electric field gradients and quadrupole couplings", "method": {"name": "r²SCAN", "program": "dft", "known_error": "In our tests on 74 crystals, 83 quadrupole couplings of various elements lay typically 10% from the measured ones, and within 25% four times in five, though small ones can be far off."}, "notes": ["The gradients are for atoms at rest. Vzz is the tensor's principal value of largest size. A coupling is the size of eQVzz/h, for the isotope's tabulated quadrupole moment Q (Stone, IAEA, INDC(NDS)-0833, 2021).", "Spin–orbit coupling is left out, which can move the gradients at and beside Hf and Ta. In our tests it moved some heavy elements' by next to nothing, and Bi's in Bi₂Se₃ by over half."], "caution": "Some of these results are doubtful; see the notes after them.", "values": {"sites": {"Hf": {"Vzz_1e21_V_per_m2": -19.3, "asymmetry": 0.0, "Vzz_axis": "along c (towards a neighbouring Si)", "isotope": "177Hf", "quadrupole_coupling_size_MHz": 1574, "highest_NQR_line_MHz": 337}, "Ta": {"Vzz_1e21_V_per_m2": -6.94, "asymmetry": 0.69, "isotope": "181Ta", "quadrupole_coupling_size_MHz": 532, "highest_NQR_line_MHz": 108}, "Si": {"Vzz_1e21_V_per_m2": -0.92, "asymmetry": 0.0}}}, "structure": {"cell": {"a": 3.821, "c": 14.558}, "sites": [["Hf", "4e", 0, 0, 0.1776], ["Ta", "4c", 0, 0.5, 0], ["Si", "4e", 0, 0, 0.3662]], "relaxed_in": "r²SCAN", "starting_structure": "a calculated one, made by putting other elements into a structure from the Materials Project or the Crystallography Open Database and relaxing it with the learned potential PET-OMat"}, "ground_state": {"method": "r²SCAN", "program": "dft", "energy_above_hull_meV_per_atom": 41, "magnetic_order": "none"}, "notes_on_the_results": {"notes": ["At Ta and Si, a coarser mesh of k-points may change the gradient by up to a quarter, or by 0.04 × 10²¹ V/m² where it is small.", "The remaining notes are on the crystal's structure and ground state.", "The crystal lies 41 meV per atom above another structure of this formula, one from OQMD in space group Pnma."]}, "run_times": {"this_property": ["r²SCAN single point with electric field gradients (6 atoms, 3,888 k-points): 14 s on 16 vCPUs (AMD EPYC).", "r²SCAN single point with electric field gradients (6 atoms, 1,728 k-points): 19 s on 4 vCPUs (AMD EPYC).", "Together these used 5.0 vCPU-minutes."]}}